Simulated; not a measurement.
{"formula": "NbSb3(PO4)6", "space_group": "R3", "property": "spin–orbit splittings at the band edges", "method": {"name": "r²SCAN with spin–orbit coupling", "program": "dft", "known_error": "In our tests on 11 semiconductors with no atom heavier than tellurium, r²SCAN's split-off energies were typically 5% under the measured ones (in Carrier and Wei, arXiv:cond-mat/0403409), while its gaps are usually too narrow, and its spin splittings have had only one test against measurement (Sakano et al., arXiv:1205.3005)."}, "notes": ["The bands, and so the gap, were made self-consistent with spin–orbit coupling, with no atom moved.", "Coordinates of k are in the reciprocal axes of the conventional cell.", "The remaining notes are on the crystal's structure and ground state.", "The gap in r²SCAN is typically 20 to 30% too narrow, by our tests."], "caution": "The crystal's structure or ground state is in some doubt; see the notes after the results.", "structure": {"cell": {"a": 8.567, "c": 22.251}, "sites": [["Nb", "3a", 0, 0, -0.0034], ["Sb", "3a", 0, 0, 0.2117], ["Sb", "3a", 0, 0, 0.4958], ["Sb", "3a", 0, 0, 0.7151], ["P", "9b", -0.0296, 0.2532, 0.1082], ["P", "9b", 0.0528, 0.6769, 0.2747], ["O", "9b", -0.0568, 0.145, 0.0501], ["O", "9b", 0.0824, 0.8686, 0.2633], ["O", "9b", 0.0029, 0.1783, 0.7707], ["O", "9b", 0.0657, 0.8452, 0.5583], ["O", "9b", 0.2131, 0.4462, 0.8292], ["O", "9b", 0.1583, 0.7006, 0.3339], ["O", "9b", 0.1204, 0.6361, 0.6188], ["O", "9b", 0.1628, 0.3944, 0.1154]], "relaxed_in": "r²SCAN", "starting_structure": "a calculated one from the Materials Project"}, "values": {"r²SCAN_gap_without_the_coupling_eV": 1.8, "r²SCAN_gap_with_the_coupling_eV": 1.8, "valence_top_at": "zone-boundary point k = (0.5, 0, 0.5)", "conduction_bottom_at": "Γ", "valence_spin_splitting_meV": 0, "valence_spin_splitting_coefficient_α_eV_Å": "under 0.05", "conduction_spin_splitting_meV": 0, "conduction_spin_splitting_coefficient_α_eV_Å": "under 0.05"}, "ground_state": {"method": "r²SCAN", "program": "dft", "energy_above_hull_meV_per_atom": 2, "magnetic_order": "none"}, "notes_on_the_results": {"notes": ["Without the coupling, neither edge is a threefold level that lies clear of the other bands, so no split-off energy is given.", "Spins at the valence edge: the band's two branches lie within 1 meV of each other. Near the zone-boundary point k = (0.5, 0, 0.5) they have no splitting that is linear in k, or one with a coefficient under 0.05 eV Å. The fit gives about 0.010, which is too small to be resolved here.", "Spins at the conduction edge: the band's two branches lie within 1 meV of each other. Near Γ they have no splitting that is linear in k, or one with a coefficient under 0.05 eV Å. The fit gives about 0.031, which is too small to be resolved here.", "The remaining notes are on the crystal's structure and ground state.", "The crystal's relaxation moved far from the starting structure."]}, "run_times": {"this_property": ["r²SCAN+SOC single point with band energies (34 atoms, 25 k-points, with a search for the band edges over many further k-points): 68 s on 16 vCPUs (AMD EPYC)."]}}